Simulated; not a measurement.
{"formula": "CoRuIr2O8", "space_group": "Cmmm", "property": "relaxed structure and formation energy", "method": {"name": "r²SCAN+U (U = 2.3 eV on Co)", "program": "our DFT code", "known_error": "On oxides and halides with a U in our tests, it missed measured formation enthalpies by 0.03 eV per atom and volumes by 1% on average. Its competing phases and elements may have used any of our builds. Put on one zero, their energies agreed within 0.13 meV per atom in nine of ten, but about one magnetic run in fifty ended in another state."}, "notes": ["A learned potential took the relaxation's first steps, and DFT finished it. No distortion of lower symmetry was looked for, except any that an order of spins or orbitals brings, so the crystal may be unstable against one.", "The values with spin–orbit coupling rest on a further run, with no atom moved and the spins started along c. All the others leave it out. In our tests on six compounds, our DFT code and VASP differed by 0.01 eV per atom on average in the coupling's effect on the formation energy.", "The hull is built from a list of measured and predicted phases of these elements, in the same method. Most of those were relaxed by a learned potential and then loosely by DFT, which in a few left the potential's cell as it was.", "The energies of the metals with a U, and of O₂, F₂ and Cl₂, each have a shift that is fitted to measured formation enthalpies.", "A label such as O1 counts that element's sites, in the structure's order.", "Our list of phases has no other structure of this formula, so none was compared.", "The magnetic orders were compared without spin–orbit coupling, which is strong on Ru and Ir, and can change which is lowest.", "r²SCAN+U can choose the wrong magnetic order, or give one to a crystal that really has none."], "caution": "Some of these results are doubtful; see the notes after them.", "values": {"formation_energy_eV_per_atom": -1.135, "energy_above_hull_meV_per_atom": 0, "band_gap_eV": 0.0, "states_at_fermi_level_per_eV_per_atom": 0.14, "unenhanced_sommerfeld_coefficient_mJ_per_K2_per_mol_of_atoms": 0.33, "density_g_per_cm3": 8.87, "volume_Å3_per_atom": 10.49, "magnetic_order": "antiferromagnetic", "kind_of_order_is_decided_in_this_method": true, "net_moment_μB_per_formula_unit": 0.0, "formation_energy_with_spin_orbit_eV_per_atom": -1.151, "band_gap_with_spin_orbit_eV": 0.0, "states_at_fermi_level_with_spin_orbit_per_eV_per_atom": 0.32, "dimensions_of_bonding": 3, "is_polar": false, "nearest_neighbours_Å": {"Ir–O": 1.91, "Ru–O": 1.95, "Co–O": 1.97}, "neighbours": {"Co": "6 O (2 at 1.97 and 4 at 2.05 Å) [CoO₆ octahedron, angles 75 to 105°]", "Ru": "6 O (4 at 1.95 and 2 at 1.97 Å) [RuO₆ octahedron, angles 80 to 100°]", "Ir": "6 O (2 at 1.91, 2 at 1.97 and 2 at 1.99 Å) [IrO₆ octahedron, angles 76 to 104°]", "O1": "1 Co at 1.97 Å and 2 Ir at 1.97 Å", "O2": "1 Ru at 1.97 Å and 2 Ir at 1.99 Å", "O3": "1 Ir at 1.91 Å, 1 Ru at 1.95 Å and 1 Co at 2.05 Å"}, "shortest_distances_of_other_pairs_Å": {"Ir–Ir": 3.1, "Co–Ru": 3.12, "Co–Ir": 3.52, "Ru–Ir": 3.53}, "lowest_mixture_of_other_formulas": [{"formula": "IrO2", "space_group": "P4_2/mnm", "share_of_atoms": 0.375, "formation_energy_eV_per_atom": -1.048, "structure_is_from": "the Materials Project"}, {"formula": "CoRu2O6", "space_group": "P4_2/mnm", "share_of_atoms": 0.375, "formation_energy_eV_per_atom": -1.24, "structure_is_by_analogy": true}, {"formula": "CoIrO4", "space_group": "I4_1md", "share_of_atoms": 0.25, "formation_energy_eV_per_atom": -1.057, "structure_is_from": "Alexandria"}], "energy_above_that_mixture_meV_per_atom": -13}, "structure": {"cell": {"a": 6.325, "b": 6.389, "c": 6.233}, "sites": [["Co", "2a", 0, 0, 0], ["Ru", "2d", 0, 0, 0.5], ["Ir", "4l", 0, 0.5, 0.2485], ["O", "4i", 0, 0.3088, 0], ["O", "4j", 0, 0.3076, 0.5], ["O", "8o", 0.1984, 0, 0.2603]], "relaxed_in": "r²SCAN+U (U = 2.3 eV on Co)", "before_relaxation": {"source": "a calculated one from the Alexandria database", "space_group": "Cmmm", "cell": {"a": 6.401, "b": 6.454, "c": 6.291}, "sites": [["Co", "2a", 0, 0, 0], ["Ru", "2d", 0, 0, 0.5], ["Ir", "4l", 0, 0.5, 0.2491], ["O", "4i", 0, 0.3091, 0], ["O", "4j", 0, 0.3073, 0.5], ["O", "8o", 0.1972, 0, 0.2585]]}}, "notes_on_the_results": {"notes": ["The states at the Fermi level are averaged over about 0.1 eV. Its bands overlap so little that this average may be what gives it most of them, so they and the Sommerfeld coefficient are only rough.", "Through its 6 O, Co shares edges with 2 Ru, and corners with 8 Ir. Through its 6 O, Ru shares edges with 2 Co, and corners with 8 Ir. Through its 6 O, Ir shares edges with 2 Ir, and corners with 4 Co and 4 Ru.", "The formation energy is relative to Co's fitted energy, hcp Ru, fcc Ir and O₂'s fitted energy.", "Occupations of the d shells' natural orbitals, out of 1 for each spin, with U = 2.3 eV on Co: Co, majority 0.99 × 3, 0.95, 0.93 and minority 0.99, 0.95, 0.17, 0.14, 0.08.", "The electrons with a U may settle in several states, and this is the lowest that a search found in this cell.", "It has no gap, as the valence and conduction bands overlap, by at least 0.14 eV.", "With spin–orbit coupling it has no gap, as the valence and conduction bands overlap by at least 0.06 eV. Without it there is none, as they overlap by at least 0.14 eV. The two overlaps come from different k-points, so a change in them needn't all be the coupling's.", "The crystal comes out as a metal with its U, which suits insulators: a U favours moments, and an order of charges or orbitals that would open a gap can be missed."]}, "run_times": {"relaxation_and_ground_state": ["The learned potential PET-OMat, first guess at the structure, which DFT may not use (12 atoms): 8 s on 4 vCPUs (AMD EPYC).", "Our DFT code, r²SCAN+U single point, 14 runs: from 9 s (12 atoms, 150 k-points, light settings) to 23 s (12 atoms, 150 k-points, spin-polarised, light settings) on 4 vCPUs (AMD EPYC), summing to 3.9 min.", "Our DFT code, r²SCAN+U single point, 12 runs (spin-polarised): from 10 s (24 atoms, 75 k-points, light settings) to 40 s (24 atoms, 384 k-points) on 16 vCPUs (AMD EPYC), summing to 4.2 min.", "Our DFT code, r²SCAN+U search for the lowest filling of the orbitals, 2 runs (spin-polarised, light settings): 29 s (24 atoms, 16 k-points) and 60 s (12 atoms, 32 k-points) on 4 vCPUs (AMD EPYC).", "Our DFT code, r²SCAN+U relaxation, 4 runs: from 9 s (12 atoms, 300 k-points, 7 steps) to 64 s (24 atoms, 144 k-points, spin-polarised, 7 steps) on 16 vCPUs (AMD EPYC), summing to 2.3 min.", "Our DFT code, r²SCAN+U single point, 5 runs (24 atoms, 96 k-points, spin-polarised, light settings): 22 s to 2.4 min each on 16 vCPUs (AMD EPYC), summing to 6.0 min.", "Our DFT code, r²SCAN+U single point (12 atoms, 150 k-points, spin-polarised, light settings): 49 s on 4 vCPUs (AMD EPYC).", "Our DFT code, r²SCAN+U single point with band energies, 3 runs (24 atoms, 384 k-points, spin-polarised): from 45 s (bands at 15 k-points) to 1.8 min (bands at 186 k-points) on 16 vCPUs (AMD EPYC), summing to 3.4 min.", "Our DFT code, r²SCAN+U single point with density of states (24 atoms, 147 k-points, 1,176-point k-mesh for the density of states, spin-polarised): 72 s on 16 vCPUs (AMD EPYC).", "Our DFT code, r²SCAN+U+SOC single point with density of states (24 atoms, 147 k-points, 1,176-point k-mesh for the density of states): 3.3 min on 16 vCPUs (AMD EPYC).", "Our DFT code, r²SCAN+U+SOC single point with band energies (24 atoms, 147 k-points, bands at 12 k-points): 61 s on 16 vCPUs (AMD EPYC).", "Together these used 6.1 vCPU-hours."]}}